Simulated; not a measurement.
{"formula": "Gd2Rh5B4", "space_group": "Fmmm", "property": "electric field gradients and quadrupole couplings", "method": {"name": "r²SCAN", "program": "dft", "known_error": "In our tests on 74 crystals, none a known magnet or with a U, 83 quadrupole couplings lay typically 10% from the measured ones, but small ones can be far off, and in four salts with nearly degenerate d orbitals Fe's Mössbauer splittings were mostly 1.6 to 3 times too large."}, "notes": ["The gradients are for atoms at rest. Vzz is the tensor's principal value of largest size. A coupling is the size of eQVzz/h, for the isotope's tabulated quadrupole moment Q (Stone, IAEA, INDC(NDS)-0833, 2021). A site's number counts its element's sites in the structure's order.", "Spin–orbit coupling is left out, which can move the gradients at and beside Gd. In our tests it moved some heavy elements' by next to nothing, and Bi's in Bi₂Se₃ by over half.", "The gradient at Gd is less sure than the known error says: in our tests on three metals, Gd's was 0.4 to 1.6 times the measured one.", "The gradients are those of the magnetic state, whose order, uneven filling of the orbitals or slight distortion can give a site a gradient or an asymmetry that the structure's symmetry forbids. Where it makes a site's atoms differ, the largest is given. An NQR line leaves out the hyperfine field of that order, which would split it.", "The remaining notes are on the crystal's structure and ground state.", "r²SCAN can choose the wrong magnetic order in a metal."], "caution": "Some of these results are doubtful; see the notes after them.", "structure": {"cell": {"a": 5.444, "b": 9.757, "c": 11.285}, "sites": [["Gd", "8i", 0, 0, 0.3566], ["Rh", "4a", 0, 0, 0], ["Rh", "8e", 0.25, 0.25, 0], ["Rh", "8f", 0.25, 0.25, 0.25], ["B", "16m", 0, 0.1574, 0.132]], "relaxed_in": "r²SCAN", "starting_structure": "a calculated one, made by putting other elements into a structure from the Materials Project or the Crystallography Open Database and relaxing it with the learned potential PET-OMat"}, "values": {"sites": {"Gd": {"Vzz_1e21_V_per_m2": 16.8, "asymmetry": 0.79, "isotope": "155Gd", "quadrupole_coupling_size_MHz": 517, "highest_NQR_line_MHz": 284}, "Rh1": {"Vzz_1e21_V_per_m2": 4.94, "asymmetry": 0.71}, "Rh2": {"Vzz_1e21_V_per_m2": -3.75, "asymmetry": 0.92}, "Rh3": {"Vzz_1e21_V_per_m2": -3.68, "asymmetry": 0.99}, "B": {"Vzz_1e21_V_per_m2": 0.7, "asymmetry": 0.75, "Vzz_axis": "at 88° to its shortest bond (to Rh)", "isotope": "11B", "quadrupole_coupling_size_MHz": 0.687, "highest_NQR_line_MHz": 0.374}}}, "ground_state": {"method": "r²SCAN", "program": "dft", "energy_above_hull_meV_per_atom": 0, "magnetic_order": "ferromagnetic"}, "notes_on_the_results": {"notes": ["By Löwdin's projections, B's p orbital along the axis of Vzz holds 0.80 electrons, and the two across it 0.87 each on average. These counts move charge from anions to cations, so they compare only between sites with like neighbours, and to about 0.03 electron. In our tests an imbalance of under 0.2 electron followed the gradient poorly.", "At Gd, Rh1, Rh2 and Rh3, a coarser mesh of k-points may change the gradient by up to a quarter, or by 0.04 × 10²¹ V/m² where it is small.", "Where the asymmetry is near 1, Vzz's sign and axis say little."]}, "run_times": {"this_property": ["r²SCAN single point with electric field gradients, 2 runs (11 atoms, spin-polarised): 52 s (9×9×9 k-mesh) and 81 s (1,372 k-points) on 16 vCPUs (Intel Xeon).", "r²SCAN single point (11 atoms, 768 k-points, spin-polarised): 57 s on 16 vCPUs (Intel Xeon).", "Together these used 51 vCPU-minutes."]}}